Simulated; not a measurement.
{"formula": "SrCaCu", "space_group": "C2/m", "property": "electric field gradients and quadrupole couplings", "method": {"name": "r²SCAN", "program": "dft", "known_error": "In our tests on 74 crystals, 83 quadrupole couplings of various elements lay typically 10% from the measured ones, and within 25% four times in five, though small ones can be far off."}, "notes": ["The gradients are for atoms at rest. Vzz is the tensor's principal value of largest size. A coupling is the size of eQVzz/h, for the isotope's tabulated quadrupole moment Q (Stone, IAEA, INDC(NDS)-0833, 2021)."], "caution": "Some of these results are doubtful; see the notes after them.", "structure": {"cell": {"a": 13.637, "b": 4.191, "c": 8.947, "beta": 128.26}, "sites": [["Sr", "4i", 0.0735, 0, 0.3604], ["Ca", "4i", 0.3112, 0, 0.9058], ["Cu", "4i", 0.3938, 0, 0.3387]], "relaxed_in": "r²SCAN", "starting_structure": "a calculated one from the Alexandria database"}, "values": {"sites": {"Sr": {"Vzz_1e21_V_per_m2": 2.0, "asymmetry": 0.34, "isotope": "87Sr", "quadrupole_coupling_size_MHz": 14.7, "highest_NQR_line_MHz": 2.43}, "Ca": {"Vzz_1e21_V_per_m2": 0.66, "asymmetry": 0.33, "isotope": "43Ca", "quadrupole_coupling_size_MHz": 0.655, "highest_NQR_line_MHz": 0.139}, "Cu": {"Vzz_1e21_V_per_m2": -2.92, "asymmetry": 0.72, "Vzz_axis": "towards a neighbouring Cu", "isotope": "63Cu", "quadrupole_coupling_size_MHz": 15.5, "highest_NQR_line_MHz": 8.42}}}, "ground_state": {"method": "r²SCAN", "program": "dft", "energy_above_hull_meV_per_atom": 56, "magnetic_order": "none"}, "notes_on_the_results": {"notes": ["By Löwdin's projections, Cu's d orbitals hold 9.79 electrons, and dxy + dx²−y² − (dxz + dyz)/2 − dz² is +0.01, with z along the axis of Vzz. These counts move charge from anions to cations, so they compare only between sites with like neighbours, and to about 0.03 electron. A positive imbalance makes Vzz more positive, but uneven p orbitals, which aren't counted, often outweigh it.", "At Sr and Ca, a coarser mesh of k-points may change the gradient by up to a quarter, or by 0.04 × 10²¹ V/m² where it is small.", "The remaining notes are on the crystal's structure and ground state.", "Another structure of this formula, one from Alexandria in space group Cmcm, lies 39 meV per atom below the crystal."]}, "run_times": {"this_property": ["r²SCAN single point with electric field gradients, 2 runs (6 atoms): 19 s (1,029 k-points) and 43 s (2,187 k-points) on 16 vCPUs (Intel Xeon).", "r²SCAN single point (6 atoms, 480 k-points): 51 s on 4 vCPUs (Intel Xeon).", "Together these used 20 vCPU-minutes."]}}